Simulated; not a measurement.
{"property": "binding energies and charge levels of a defect pair", "host": "diamond", "formula": "C", "space_group": "Fd-3m", "defect": "P on a site of C next to an interstitial C", "symbol": "P_C–C_i", "method": "The defects' values and the gaps are calculated by DFT, and not measured. The main ones are the hybrid HSE06's, with r²SCAN's beside them where those were obtained. The program is the DFT code, a plane-wave PAW code, at 420 eV, with one mean-value k-point in each supercell. In every functional the cell is held at r²SCAN's lattice, and the host's sites and the distances between them are r²SCAN's. At each charge r²SCAN relaxed many starts in the small cell (sites, bonds made or broken, spins and random moves), and the best of those in the main cell. HSE06 then relaxed the best few at the charges that might be stable, with further starts where a carrier might settle on one atom. In the main cell the lowest states' energies add r²SCAN's change from that k-point to a 2×2×2 mesh. Charged cells have Kumagai and Oba's correction (Phys. Rev. B 89, 195205), by our own code, with the static permittivity. Band edges are the perfect crystal's in the same functional, a hybrid's from a coarse mesh plus r²SCAN's change to a fine one, and they aren't shifted to the measured gap. As a check of the size, r²SCAN's lowest structures were relaxed again in the large cell. There is no spin–orbit coupling, dispersion term or vibrational energy. Each run's spin is collinear and fixed. Open shells with no net spin were tried only on dangling bonds in a covalent crystal, or where some moments had turned over by themselves. Holes on separate anions were mostly tried only with parallel spins, so their net spin is undecided.", "known_error": "Against 60 measured levels of pairs, most of them in Si and none a deep one in an oxide, this method's HSE06 missed by 0.09 eV on average and by at most 0.42, so close levels or spins may be in the wrong order, and 14 of the 60 came out metastable or at or beyond a band's edge. Against 18 measured binding energies HSE06 missed by 0.21 eV on average and by at most 0.74, nearly always binding too strongly. Other functionals' values weren't checked against measurements. Levels in wide-gap oxides and nitrides are probably less sure, since they move with the share of exact exchange. The large cell moved about 95% of r²SCAN's levels and bindings by 0.09 eV or less, though it tends to move a layered host's further. Searching 61 defects again, with three times the random moves, found a lower state in HSE06 for 5 of them, by 0.2 to 0.5 eV, and at 7 of 183 stable charges.", "definitions": "The two parts are nearest neighbours of their kinds of site, and an interstitial lies beside its partner or on an atom beside it. A binding energy is the separate parts' energy less the pair's, so it's positive where they attract. At a fixed charge the parts share it in the cheapest way that their counted states allow, which may leave a hole (h⁺) or an electron (e⁻) to the crystal. At a given Fermi level each has its own stable charge, and electrons come and go at that level. A neutral defect is the lowest of its neutral state and its charged ones with their carriers given to the crystal, at the band's edge or self-trapped. Each charge has the lowest sites, shape and spin that were found for it, so a level may join states on unlike sites. Levels are thermodynamic. Stable charges, structures and unlabelled values are HSE06's. A level at or just beyond an edge is of a localised state, and may lie inside the real gap, above all where HSE06's is too narrow. Another functional's values are for the same charges, from its own valence band, and may lie outside its own gap. They're left out where no such state was obtained in it, or its lowest isn't counted. A state isn't counted if a carrier has over 30% of its weight spread on the far half of the atoms, so shallow, hydrogen-like levels are missing, and such a donor or acceptor shows as charged across the gap. Nor is one in which the host breaks down at an extreme charge, by joining its anions with more holes than the parts bring or by further atoms leaving their sites, though most that have a milder charge's shape do count, as do most pairs with v_O at +2. Such states weren't searched in full. A state's energy is its cell's less the perfect cell's, with its electrons exchanged at the valence band's top and no reservoir for its atoms. Its nearest atoms are in Å from its middle. An atom's moment is the spin in its share of the cell, which can be a neighbour's dangling bond's. A small v is a vacancy.", "notes_with_values_in_HSE06_unless_they_name_another_method": ["Some of these results are doubtful; see the notes after them."], "band_gap_eV": {"HSE06": 5.3, "r2SCAN": 4.36}, "binding_energies": {"at_fixed_charge": [{"reaction": "P_C(+1) + C_i(+1) → P_C–C_i(+2)", "binding_eV": {"HSE06": -0.03, "r2SCAN": 0.01, "r2SCAN_in_the_large_cell": 0.04}}, {"reaction": "P_C(+1) + C_i(0) → P_C–C_i(+1)", "binding_eV": {"HSE06": 1.02, "r2SCAN": 1.03, "r2SCAN_in_the_large_cell": 1.07}}, {"reaction": "P_C(0) + C_i(-1) → P_C–C_i(-1)", "binding_eV": {"HSE06": 5.8, "r2SCAN": 5.42, "r2SCAN_in_the_large_cell": 5.38}}], "by_fermi_level_in_HSE06": [{"fermi_level": "the valence band's top", "reaction": "P_C(+1) + C_i(+1) → P_C–C_i(+2)", "binding_eV": {"HSE06": -0.03}}, {"fermi_level": "mid-gap", "reaction": "P_C(+1) + C_i(0) + 2 e⁻ → P_C–C_i(-1)", "binding_eV": {"HSE06": 2.06}}, {"fermi_level": "the conduction band's bottom", "reaction": "P_C(0) + C_i(-2) → P_C–C_i(-1) + e⁻", "binding_eV": {"HSE06": 5.77}}], "between_neutral_defects_in_HSE06": {"binding_eV": {"HSE06": 3.65}, "with_their_carriers_in_the_crystal": []}}, "stable_charges_in_HSE06": [2, 1, -1], "charge_transition_levels": [{"transition": "(+2/+1)", "above_valence_band_eV": {"HSE06": 0.04, "r2SCAN": -0.42, "r2SCAN_in_the_large_cell": -0.44}, "below_conduction_band_in_HSE06_eV": 5.26}, {"transition": "(+1/-1)", "above_valence_band_eV": {"HSE06": 2.13, "r2SCAN": 1.68, "r2SCAN_in_the_large_cell": 1.69}, "below_conduction_band_in_HSE06_eV": 3.17}], "levels_of_metastable_charges_between": [{"transition": "(+1/0)", "above_valence_band_eV": {"HSE06": 2.19, "r2SCAN": 1.72}, "below_conduction_band_in_HSE06_eV": 3.12}, {"transition": "(0/-1)", "above_valence_band_eV": {"HSE06": 2.08, "r2SCAN": 1.64}, "below_conduction_band_in_HSE06_eV": 3.23}], "parts_alone": {"P_C": {"stable_charges_in_HSE06": [1, 0], "charge_transition_levels": [{"transition": "(+1/0)", "above_valence_band_eV": {"HSE06": 4.82, "r2SCAN": 4.09, "r2SCAN_in_the_large_cell": 4.04}, "below_conduction_band_in_HSE06_eV": 0.49}]}, "C_i": {"stable_charges_in_HSE06": [1, 0, -1, -2], "charge_transition_levels": [{"transition": "(+1/0)", "above_valence_band_eV": {"HSE06": 1.1, "r2SCAN": 0.59, "r2SCAN_in_the_large_cell": 0.58}, "below_conduction_band_in_HSE06_eV": 4.21}, {"transition": "(0/-1)", "above_valence_band_eV": {"HSE06": 4.23, "r2SCAN": 3.67, "r2SCAN_in_the_large_cell": 3.65}, "below_conduction_band_in_HSE06_eV": 1.08}, {"transition": "(-1/-2)", "above_valence_band_eV": {"HSE06": 5.27, "r2SCAN": 4.73, "r2SCAN_in_the_large_cell": 4.67}, "below_conduction_band_in_HSE06_eV": 0.03}]}}, "states": [{"method": "HSE06, with r²SCAN's change to the finer mesh in its energy", "charge": 3, "stable_for_fermi_levels_eV": null, "net_spin_μB": 0, "structure": "One P lies on a 4-fold site of C, with 4 C at 1.71 to 1.76 Å. One C lies 0.66 Å from a 4-fold site of C, with 3 C at 1.30 to 1.40 Å. Those two atoms are 2.69 Å apart. Of the host's other atoms, these have drawn apart: C–C from 1.54 to 2.23 Å and C–C from 1.54 to 2.16 Å.", "energy_eV": {"HSE06": -742.09}, "of_which_Kumagai_Oba_correction_eV": 3.169}, {"method": "HSE06, with r²SCAN's change to the finer mesh in its energy", "charge": 2, "stable_for_fermi_levels_eV": [0.0, 0.04], "net_spin_μB": 1, "structure": "One P lies on a 4-fold site of C, with 4 C at 1.71 to 1.76 Å. One C lies 0.65 Å from a 4-fold site of C, with 3 C at 1.30 to 1.40 Å. Those two atoms are 2.59 Å apart. Of the host's other atoms, these have drawn apart: C–C from 1.54 to 2.30 Å and C–C from 1.54 to 2.13 Å. Its largest moments, in μB, are 0.57 on C.", "energy_eV": {"HSE06": -743.514}, "of_which_Kumagai_Oba_correction_eV": 1.552, "nearest_atoms": ["C -0.89 0.33 -0.89", "P 0.89 -0.33 0.89", "C -0.72 -0.95 -0.71", "C -1.80 0.76 -1.81", "C 0.02 0.92 0.01", "C 1.93 -1.31 -0.05", "C -0.05 -1.31 1.93", "C 1.90 0.65 1.90"], "next_state_found": {"method": "HSE06", "higher_by_eV": {"HSE06": 0.74}, "net_spin_μB": 1, "structure": "One P lies on a 4-fold site of C, with 5 C at 1.69 to 2.09 Å. One C lies 0.67 Å from a 4-fold site of C, with 3 C at 1.29 to 1.44 Å and 1 P at 2.09 Å. Those two atoms are 2.09 Å apart. Of the host's other atoms, these have drawn apart: C–C from 1.54 to 2.16 Å and C–C from 1.54 to 2.17 Å. Its largest moments, in μB, are 0.54 on C."}}, {"method": "HSE06, with r²SCAN's change to the finer mesh in its energy", "charge": 1, "stable_for_fermi_levels_eV": [0.04, 2.13], "net_spin_μB": 0, "structure": "One P lies on a 4-fold site of C, with 4 C at 1.72 to 1.74 Å. One C lies 0.67 Å from a 4-fold site of C, with 3 C at 1.31 to 1.40 Å. Those two atoms are 2.56 Å apart. Of the host's other atoms, these have drawn apart: C–C from 1.54 to 2.31 Å and C–C from 1.54 to 2.15 Å. Its largest moments, in μB, are 0.64 on C and -0.55 on C. With opposed moments it may be a broken-symmetry stand-in, in which case the true spin state and the gaps to other spins may differ.", "energy_eV": {"HSE06": -743.472}, "of_which_Kumagai_Oba_correction_eV": 0.47, "nearest_atoms": ["C -0.87 0.33 -0.87", "P 0.87 -0.33 0.87", "C -0.72 -0.96 -0.72", "C -1.80 0.77 -1.80", "C 0.02 0.92 0.02", "C -0.05 -1.33 1.93", "C 1.93 -1.33 -0.04", "C 1.90 0.63 1.90"], "next_state_found": {"method": "HSE06, with r²SCAN's change to the finer mesh in its energy", "higher_by_eV": {"HSE06": 0.01}, "net_spin_μB": 2, "structure": "One P lies on a 4-fold site of C, with 4 C at 1.72 to 1.75 Å. One C lies 0.67 Å from a 4-fold site of C, with 3 C at 1.31 to 1.40 Å. Those two atoms are 2.56 Å apart. Of the host's other atoms, these have drawn apart: C–C from 1.54 to 2.31 Å and C–C from 1.54 to 2.14 Å. Its largest moments, in μB, are 0.66 on C and 0.57 on C."}}, {"method": "HSE06, with r²SCAN's change to the finer mesh in its energy", "charge": 0, "stable_for_fermi_levels_eV": null, "net_spin_μB": 1, "structure": "One P lies on a 4-fold site of C, with 5 C at 1.67 to 1.77 Å. One C lies 0.77 Å from a 4-fold site of C, with 3 C at 1.32 to 1.47 Å and 1 P at 1.76 Å. Those two atoms are 1.76 Å apart. Of the host's other atoms, these have drawn apart: C–C from 1.54 to 2.18 Å and C–C from 1.54 to 2.16 Å. Its largest moments, in μB, are 0.64 on C.", "energy_eV": {"HSE06": -741.284}, "of_which_Kumagai_Oba_correction_eV": 0}, {"method": "HSE06, with r²SCAN's change to the finer mesh in its energy", "charge": -1, "stable_for_fermi_levels_eV": [2.13, 5.3], "net_spin_μB": 0, "structure": "One P lies 0.41 Å from a 4-fold site of C, with 6 C at 1.83 to 2.21 Å. One C lies 0.88 Å from a 4-fold site of C, with 3 C at 1.28 to 1.37 Å. One C lies 0.88 Å from a 4-fold site of C, with 3 C at 1.28 to 1.37 Å. A 4-fold site of C is empty, 1.14 Å from the P, 1.46 Å from the C and 1.46 Å from the C. Of the host's other atoms, these have drawn apart: C–C from 1.54 to 2.41 Å and C–C from 1.54 to 2.41 Å.", "energy_eV": {"HSE06": -739.207}, "of_which_Kumagai_Oba_correction_eV": 0.157, "nearest_atoms": ["C -0.76 0.09 0.81", "C -0.76 -0.81 -0.09", "P 1.07 0.69 -0.69", "C -0.16 -0.58 -1.27", "C -0.16 1.27 0.58", "C -1.53 -0.20 1.91", "C -1.53 -1.91 0.20", "C 1.44 -0.85 0.85", "C 2.28 1.85 0.05", "C 2.28 -0.05 -1.85", "C 0.37 1.89 -1.89", "C -2.44 -1.03 1.03", "C -1.31 1.94 -0.11", "C -1.32 0.11 -1.94"], "next_state_found": {"method": "HSE06", "higher_by_eV": {"HSE06": 2.33}, "net_spin_μB": 0, "structure": "One P lies on a 4-fold site of C, with 5 C at 1.65 to 1.78 Å. One C lies 0.76 Å from a 4-fold site of C, with 3 C at 1.33 to 1.48 Å and 1 P at 1.75 Å. Those two atoms are 1.75 Å apart. Of the host's other atoms, these have drawn apart: C–C from 1.54 to 2.19 Å and C–C from 1.54 to 2.19 Å."}}, {"method": "HSE06, with r²SCAN's change to the finer mesh in its energy", "charge": -2, "stable_for_fermi_levels_eV": null, "net_spin_μB": 1, "structure": "One P lies 0.42 Å from a 4-fold site of C, with 6 C at 1.84 to 2.20 Å. One C lies 0.86 Å from a 4-fold site of C, with 3 C at 1.33 to 1.37 Å. One C lies 0.87 Å from a 4-fold site of C, with 3 C at 1.33 to 1.37 Å. A 4-fold site of C is empty, 1.12 Å from the P, 1.44 Å from the C and 1.44 Å from the C. Of the host's other atoms, these have drawn apart: C–C from 1.54 to 2.40 Å and C–C from 1.54 to 2.40 Å. Its largest moments, in μB, are 0.23 on C and 0.22 on C.", "energy_eV": {"HSE06": -732.882}, "of_which_Kumagai_Oba_correction_eV": 0.904}], "search": {"charges_tried": [-3, -2, -1, 0, 1, 2, 3], "r2SCAN_relaxations_in_the_small_cell": 453, "r2SCAN_relaxations_in_the_main_cell": 34, "HSE06_relaxations": 19}, "host_crystal": {"lattice": "relaxed in r²SCAN", "primitive_cell_Å": ["0.0000 1.7800 -1.7800", "-1.7800 -1.7800 0.0000", "0.0000 1.7800 1.7800"], "atoms_Å": ["C -1.3350 0.4450 -1.3350", "C -0.4450 1.3350 1.3350"], "static_permittivity_in_r2SCAN_xx_yy_zz": [5.8, 5.8, 5.8], "supercells": {"small": {"atoms": 96, "nearest_image_Å": 8.7}, "main": {"atoms": 216, "nearest_image_Å": 10.7, "matrix": [[-3, 0, 3], [-3, 0, -3], [-3, -6, -3]], "k_point": [0.23, -0.23, -0.25]}, "large": {"atoms": 512, "nearest_image_Å": 14.2}}}, "notes_on_the_results": {"notes_with_values_in_HSE06_unless_they_name_another_method": ["P_C–C_i(+1) was, in r²SCAN, 0.18 eV lower with its parts further apart, which isn't counted.", "P_C–C_i(+1) has another spin within 0.1 eV, so its spin is undecided.", "P_C–C_i(0) was, in r²SCAN, 1.23 eV lower with its parts further apart, which isn't counted.", "P_C–C_i(0) was, in HSE06, 1.29 eV lower with its parts further apart, which isn't counted.", "P_C–C_i(-1) has more of the host's atoms off their sites than at +1, so its further carriers may be held by the rearranged host as much as by the defect.", "C_i(0) has another spin within 0.1 eV, so its spin is undecided."]}, "run_times": ["search of many r²SCAN relaxations, four at a time, in the small cell, 12 runs (96 to 97 atoms): 381 to 834 s each on 16 vCPUs (AMD EPYC).", "r²SCAN relaxation, in the main cell, 35 runs: 29 to 117 s each on 8 vCPUs (AMD EPYC, Intel Xeon).", "HSE06 band edges, in the primitive cell (2 atoms): 8 s on 32 vCPUs (AMD EPYC).", "r²SCAN band edges, in the primitive cell, 2 runs (2 atoms): 6 to 27 s each on 32 vCPUs (AMD EPYC).", "HSE06 relaxation, in the main cell, 20 runs: 4 to 11 s each on one H100.", "r²SCAN single point, in the main cell on 2×2×2 k-points, 19 runs: 36 to 96 s each on 16 vCPUs (AMD EPYC).", "r²SCAN single point, in the main cell, 8 runs: 20 to 53 s each on 8 vCPUs (AMD EPYC).", "r²SCAN relaxation, in the large cell: 44 s on 32 vCPUs (AMD EPYC).", "r²SCAN relaxation, in the large cell, 3 runs: 6 to 9 s each on one H100."]}